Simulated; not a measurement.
{"formula": "ScZr2Sn", "space_group": "P4/mmm", "property": "relaxed structure and formation energy", "method": {"name": "r²SCAN", "program": "dft", "known_error": "On alloys and other crystals with few anions or none in our tests, it missed measured formation enthalpies by 0.05 eV per atom and volumes by 1.5% on average. Its competing phases and elements may have used any of our builds. Put on one zero, their energies agreed within 0.13 meV per atom in nine of ten, but about one magnetic run in fifty ended in another state."}, "notes": ["A learned potential took the relaxation's first steps, and DFT finished it. No distortion of lower symmetry was looked for, except any that an order of spins or orbitals brings, so the crystal may be unstable against one.", "The values with spin–orbit coupling rest on a further run, with no atom moved and the spins started along c. All the others leave it out.", "The hull is built from a list of measured and predicted phases of these elements, in the same method. Most of those were relaxed by a learned potential and then loosely by DFT, which in a few left the potential's cell as it was.", "In our tests the cohesive energies of 22 transition metals missed by 0.4 eV per atom on average, and a compound carries its elements' errors in proportion.", "The states at the Fermi level are averaged over about 0.1 eV.", "The formation energy is relative to hcp Sc (ferromagnetic in r²SCAN, unlike the real metal; the moments lower that metal by about 40 meV per Sc atom), ω-Zr (lower in r²SCAN than its usual form) and grey Sn.", "r²SCAN puts grey tin, the reference for Sn, about 0.1 eV per atom too far below white tin, the metal (against the real difference in Mehl et al., arXiv:2010.07168). So a metal's formation energy can be about 0.1 eV too high for each Sn atom, as our fit to measured intermetallics also finds, with a wide scatter. That changes its energy above the hull only where elemental Sn is a competing phase."], "caution": "Some of these results are doubtful; see the notes after them.", "values": {"formation_energy_eV_per_atom": -0.398, "energy_above_hull_meV_per_atom": 72, "cohesive_energy_eV_per_atom": 5.07, "band_gap_eV": 0.0, "states_at_fermi_level_per_eV_per_atom": 1.16, "unenhanced_sommerfeld_coefficient_mJ_per_K2_per_mol_of_atoms": 2.73, "density_g_per_cm3": 6.43, "volume_Å3_per_atom": 22.33, "magnetic_order": "antiferromagnetic", "kind_of_order_is_decided_in_this_method": false, "net_moment_μB_per_formula_unit": 0.0, "formation_energy_with_spin_orbit_eV_per_atom": -0.398, "band_gap_with_spin_orbit_eV": 0.0, "states_at_fermi_level_with_spin_orbit_per_eV_per_atom": 1.15, "dimensions_of_bonding": 3, "is_polar": false, "nearest_neighbours_Å": {"Sc–Sn": 3.13, "Zr–Zr": 3.13}, "neighbours": {"Sc": "4 Sn at 3.13 Å and 8 Zr at 3.18 Å [cuboctahedron]", "Zr": "4 Zr at 3.13 Å, 4 Sc at 3.18 Å and 4 Sn at 3.18 Å [cuboctahedron]", "Sn": "4 Sc at 3.13 Å and 8 Zr at 3.18 Å [cuboctahedron]"}, "lowest_mixture_of_other_formulas": [{"formula": "Sc5Sn3", "space_group": "P6_3/mcm", "share_of_atoms": 0.4, "formation_energy_eV_per_atom": -0.753, "structure_is_from": "the Materials Project"}, {"formula": "Zr", "share_of_atoms": 0.333}, {"formula": "Zr5Sn3", "space_group": "P6_3/mcm", "share_of_atoms": 0.267, "formation_energy_eV_per_atom": -0.633, "structure_is_from": "the Materials Project"}], "energy_above_that_mixture_meV_per_atom": 72}, "structure": {"cell": {"a": 4.432, "c": 4.549}, "sites": [["Sc", "1a", 0, 0, 0], ["Zr", "2e", 0, 0.5, 0.5], ["Sn", "1c", 0.5, 0.5, 0]], "relaxed_in": "r²SCAN", "before_relaxation": {"source": "a calculated one from the Alexandria database", "space_group": "P4/mmm", "cell": {"a": 4.423, "c": 4.562}, "sites": [["Sc", "1a", 0, 0, 0], ["Zr", "2e", 0, 0.5, 0.5], ["Sn", "1c", 0.5, 0.5, 0]]}}, "notes_on_the_results": {"notes": ["Another structure of this formula, one from Alexandria in space group Cmcm, lies 62 meV per atom below the crystal. That structure has a formation energy of −0.460 eV per atom and 23.8 Å³ per atom, and is listed with 8 atoms in its primitive cell. On its own mesh of k-points, that structure's gap is zero in r²SCAN.", "The magnetic order is undecided, since the lowest states are too close to rank with confidence. DFT often gives a metal weak moments that the real one lacks, so this one's may not be real."]}, "run_times": {"relaxation_and_ground_state": ["The learned potential PET-MAD, first guess at the structure, which DFT may not use (4 atoms): 6 s on 4 vCPUs (AMD EPYC).", "r²SCAN single point, 11 runs: from 8 s (4 atoms, 490 k-points, light settings) to 38 s (8 atoms, 250 k-points, spin-polarised, light settings) on 4 vCPUs (Intel Xeon), summing to 3.8 min.", "r²SCAN single point (8 atoms, 1,210 k-points, spin-polarised): 46 s on 16 vCPUs (Intel Xeon).", "r²SCAN relaxation (4 atoms, 400 k-points, 6 steps): 19 s on 4 vCPUs (Intel Xeon).", "r²SCAN relaxation, 2 runs: 16 s (4 atoms, 2,420 k-points, 5 steps) and 62 s (8 atoms, 1,210 k-points, spin-polarised, 4 steps) on 16 vCPUs (Intel Xeon).", "r²SCAN single point with band energies (8 atoms, 1,210 k-points, bands at 126 k-points, spin-polarised): 78 s on 16 vCPUs (Intel Xeon).", "r²SCAN single point with density of states (8 atoms, 128 k-points, 1,024-point k-mesh for the density of states, spin-polarised): 21 s on 16 vCPUs (Intel Xeon).", "r²SCAN+SOC single point with density of states (8 atoms, 128 k-points, 1,024-point k-mesh for the density of states): 48 s on 16 vCPUs (Intel Xeon).", "Together these used 89 vCPU-minutes."]}}